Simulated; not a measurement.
{"material": "amorphous Ca₀.₈La₀.₂O₁.₁ on Si", "family": "amorphous insulators on silicon, germanium and other cubic channels", "design": {"channel": "Si", "host": "Ca", "guest": "La", "share": 0.2, "nitrogen": 0}, "what": "one cell of amorphous Ca₀.₈La₀.₂O₁.₁", "formula": "Ca40La10O55", "method": "Quenched from the melt with the learned potential PET-MAD, which also gave the vibrations, and relaxed with its cell in r²SCAN (our DFT code). The gap with vibrations is from one snapshot, so its difference from the gap at rest is noisy. A gap is at Γ. It passes over one filled level for every 20 anions, and up to as many empty ones that are spread over fewer than ten atoms. The optical permittivity is from r²SCAN in VASP.", "check_against_measurements": {"summary": "This method failed its check, against internal photoemission from one group on 12 channels and photoemission from seven groups on silicon. Between channels, a change in the insulator's conduction edge over the channel's valence edge was 0.68 eV off (root mean square), where 0.5 was allowed and predicting no change gives 0.70. A change of insulator was 0.69 eV off for electrons, against 0.64, and 0.87 for holes, against 0.92. Without silica, both were about twice as far off as predicting no change. Against internal photoemission, the conduction edges of insulators other than silica lay 0.5 eV too low on silicon, on average, and 0.5 eV too high on germanium. Barriers for holes were 0.7 eV too high on average, and Al₂O₃'s and HfO₂'s on silicon 0.9 to 2.3 eV too high. Nine of the alloy channels weren't compared, SiGe among them. The channel's gap, which the barrier for electrons subtracts, is unchecked, as are the density, the permittivity and the bonds.", "properties": {}}, "caveats": ["By our own rule, a cell is partly crystallised if its cations' strongest Bragg peak is over half a perfect crystal's. Glassy ones have 0.15 to 0.4 of it, and some lie between.", "The hybrid's gaps of these glasses can miss those of real films by about 2 eV either way. Silica's is 9.9 eV against a measured 8.9 (Afanas'ev and Stesmans, 2000)."], "quench_ps": 13.8, "partly_crystallised": false, "density_g_cm3": 3.438, "optical_permittivity_zz": 3.303, "gap_ev": {"r2scan": 2.822, "hse06": 3.663, "dielectric_dependent_pbe0": 4.797, "dielectric_dependent_pbe0_with_vibrations": 4.62}, "cations": {"Ca": {"anions_around": 5.175, "median_bond_angstrom": 2.354}, "La": {"anions_around": 5.8, "median_bond_angstrom": 2.413}}, "largest_force_left_ev_angstrom": 0.049, "structure_from_learned_potential": {"lattice_angstrom": [[12.363, 0.0, 0.0], [0.0, 12.363, 0.0], [0.0, 0.0, 12.363]], "sites_fractional": [["O", 0.3411, 0.4717, 0.7932], ["La", 0.9196, 0.7491, 0.1381], ["O", 0.7026, 0.2145, 0.778], ["La", 0.1454, 0.7588, 0.9665], ["O", 0.9176, 0.2443, 0.6932], ["O", 0.3565, 0.9973, 0.2682], ["Ca", 0.8614, 0.1654, 0.8539], ["Ca", 0.9715, 0.5724, 0.8567], ["Ca", 0.6032, 0.2473, 0.9394], ["Ca", 0.3938, 0.6143, 0.517], ["Ca", 0.4478, 0.7201, 0.0937], ["Ca", 0.3541, 0.8962, 0.683], ["Ca", 0.1895, 0.0381, 0.1947], ["O", 0.7624, 0.7367, 0.2357], ["O", 0.5005, 0.2041, 0.3628], ["La", 0.6503, 0.0882, 0.3724], ["Ca", 0.8306, 0.8474, 0.8161], ["O", 0.2171, 0.2102, 0.3242], ["O", 0.0249, 0.1326, 0.1588], ["Ca", 0.4373, 0.8466, 0.3415], ["O", 0.1564, 0.3882, 0.1334], ["O", 0.8479, 0.5683, 0.063], ["Ca", 0.6759, 0.8857, 0.1971], ["Ca", 0.8166, 0.3788, 0.0274], ["La", 0.231, 0.3797, 0.4471], ["O", 0.8374, 0.998, 0.889], ["O", 0.3344, 0.5841, 0.0331], ["La", 0.5884, 0.7286, 0.7191], ["O", 0.8186, 0.5914, 0.4534], ["Ca", 0.2518, 0.5785, 0.2011], ["Ca", 0.8342, 0.6365, 0.624], ["Ca", 0.2229, 0.4654, 0.9495], ["O", 0.8357, 0.9436, 0.1284], ["Ca", 0.3442, 0.655, 0.8396], ["O", 0.5169, 0.6247, 0.8803], ["O", 0.1025, 0.6483, 0.1001], ["O", 0.9598, 0.6178, 0.2668], ["O", 0.1352, 0.9277, 0.0473], ["Ca", 0.1181, 0.235, 0.0344], ["La", 0.5208, 0.4639, 0.754], ["La", 0.6915, 0.6224, 0.9618], ["O", 0.887, 0.3531, 0.1982], ["Ca", 0.0564, 0.2838, 0.7965], ["Ca", 0.7147, 0.7475, 0.4188], ["O", 0.5277, 0.884, 0.0934], ["Ca", 0.707, 0.026, 0.009], ["O", 0.6729, 0.7937, 0.8822], ["Ca", 0.5021, 0.5547, 0.2894], ["O", 0.318, 0.8446, 0.8829], ["O", 0.7324, 0.7945, 0.61], ["Ca", 0.7728, 0.5602, 0.2426], ["O", 0.0213, 0.3926, 0.4131], ["O", 0.2077, 0.5606, 0.4972], ["Ca", 0.6579, 0.5042, 0.4931], ["O", 0.9515, 0.7522, 0.9209], ["O", 0.4964, 0.4657, 0.5705], ["O", 0.528, 0.9132, 0.7271], ["O", 0.0585, 0.1228, 0.9], ["O", 0.6536, 0.4274, 0.9244], ["O", 0.8073, 0.1811, 0.371], ["Ca", 0.0505, 0.2731, 0.2733], ["O", 0.7717, 0.2025, 0.0178], ["O", 0.5384, 0.0715, 0.9369], ["O", 0.4834, 0.3108, 0.0915], ["La", 0.3489, 0.1009, 0.424], ["O", 0.983, 0.5498, 0.6663], ["Ca", 0.0098, 0.5773, 0.4292], ["Ca", 0.1701, 0.5376, 0.6765], ["Ca", 0.591, 0.2902, 0.2278], ["Ca", 0.9713, 0.3782, 0.5885], ["O", 0.3459, 0.4465, 0.301], ["O", 0.1508, 0.6035, 0.849], ["Ca", 0.508, 0.8944, 0.9108], ["Ca", 0.5172, 0.2846, 0.5381], ["O", 0.4893, 0.283, 0.7387], ["Ca", 0.4616, 0.0601, 0.1205], ["O", 0.6397, 0.0969, 0.1865], ["Ca", 0.5437, 0.1051, 0.749], ["O", 0.4038, 0.9323, 0.5055], ["O", 0.7634, 0.367, 0.5638], ["O", 0.7134, 0.5706, 0.7409], ["Ca", 0.8267, 0.3582, 0.3775], ["Ca", 0.5825, 0.928, 0.5572], ["O", 0.2108, 0.296, 0.8916], ["Ca", 0.4858, 0.4763, 0.0191], ["O", 0.6585, 0.4334, 0.3221], ["La", 0.304, 0.2712, 0.7287], ["O", 0.2789, 0.1329, 0.0725], ["O", 0.382, 0.6949, 0.2564], ["La", 0.2394, 0.0409, 0.9125], ["O", 0.1477, 0.359, 0.6449], ["Ca", 0.7722, 0.191, 0.6055], ["O", 0.9325, 0.3921, 0.8878], ["O", 0.5572, 0.6566, 0.4369], ["O", 0.6082, 0.1096, 0.564], ["Ca", 0.9735, 0.0043, 0.0178], ["Ca", 0.3193, 0.3001, 0.1869], ["Ca", 0.0058, 0.4962, 0.1458], ["O", 0.5828, 0.5905, 0.1195], ["O", 0.622, 0.9017, 0.374], ["O", 0.3249, 0.0744, 0.7508], ["Ca", 0.7786, 0.3853, 0.7603], ["O", 0.4012, 0.7055, 0.6726], ["O", 0.3413, 0.2555, 0.5375], ["Ca", 0.8424, 0.1513, 0.1846]]}, "structure_after_r2scan": {"lattice_angstrom": [[12.18, 0.194, -0.124], [0.194, 12.216, -0.116], [-0.124, -0.116, 12.575]], "sites_fractional": [["O", 0.3255, 0.4731, 0.7935], ["La", 0.9252, 0.7437, 0.1371], ["O", 0.7002, 0.2023, 0.7772], ["La", 0.1586, 0.7628, 0.972], ["O", 0.9053, 0.2633, 0.7104], ["O", 0.3717, 0.9914, 0.2646], ["Ca", 0.8605, 0.1622, 0.8595], ["Ca", 0.9758, 0.5799, 0.8939], ["Ca", 0.5998, 0.2546, 0.9319], ["Ca", 0.3752, 0.6251, 0.5092], ["Ca", 0.4332, 0.7348, 0.0979], ["Ca", 0.3514, 0.9008, 0.6808], ["Ca", 0.1992, 0.0404, 0.1927], ["O", 0.7637, 0.7309, 0.2369], ["O", 0.5127, 0.2089, 0.3572], ["La", 0.6692, 0.0946, 0.3748], ["Ca", 0.8388, 0.8435, 0.8181], ["O", 0.2166, 0.2051, 0.3288], ["O", 0.0277, 0.1341, 0.1585], ["Ca", 0.4445, 0.8376, 0.3488], ["O", 0.1832, 0.4014, 0.1227], ["O", 0.8481, 0.5722, 0.0558], ["Ca", 0.6834, 0.8894, 0.1997], ["Ca", 0.8216, 0.3808, 0.0253], ["La", 0.2399, 0.3802, 0.4466], ["O", 0.8362, 0.9957, 0.889], ["O", 0.3235, 0.6033, 0.0229], ["La", 0.5891, 0.728, 0.7144], ["O", 0.825, 0.5731, 0.4555], ["Ca", 0.2438, 0.5764, 0.1913], ["Ca", 0.8339, 0.6281, 0.6243], ["Ca", 0.2125, 0.465, 0.9482], ["O", 0.8418, 0.9433, 0.1267], ["Ca", 0.3382, 0.6629, 0.8342], ["O", 0.5154, 0.6252, 0.8718], ["O", 0.0916, 0.635, 0.0811], ["O", 0.974, 0.6085, 0.2626], ["O", 0.1501, 0.934, 0.0503], ["Ca", 0.1092, 0.2483, 0.0419], ["La", 0.5012, 0.4752, 0.7354], ["La", 0.6775, 0.6323, 0.9794], ["O", 0.8712, 0.363, 0.2023], ["Ca", 0.056, 0.291, 0.8114], ["Ca", 0.7178, 0.7424, 0.4156], ["O", 0.5435, 0.8819, 0.0809], ["Ca", 0.7058, 0.0235, 0.0066], ["O", 0.6817, 0.7854, 0.8729], ["Ca", 0.4971, 0.557, 0.2866], ["O", 0.3222, 0.8509, 0.8796], ["O", 0.7372, 0.7907, 0.6066], ["Ca", 0.7855, 0.5497, 0.2426], ["O", 0.0209, 0.3818, 0.4229], ["O", 0.1896, 0.5625, 0.5094], ["Ca", 0.6427, 0.5086, 0.4958], ["O", 0.9605, 0.7727, 0.9373], ["O", 0.4696, 0.4681, 0.5524], ["O", 0.5286, 0.9144, 0.7225], ["O", 0.0521, 0.126, 0.9048], ["O", 0.6682, 0.4349, 0.9131], ["O", 0.8404, 0.177, 0.3614], ["Ca", 0.0298, 0.2351, 0.3103], ["O", 0.7695, 0.2051, 0.0139], ["O", 0.5362, 0.0755, 0.935], ["O", 0.4872, 0.3238, 0.0887], ["La", 0.3627, 0.099, 0.418], ["O", 0.9594, 0.5265, 0.7088], ["Ca", 0.0142, 0.5673, 0.4218], ["Ca", 0.1588, 0.5342, 0.6869], ["Ca", 0.5999, 0.2959, 0.2212], ["Ca", 0.9744, 0.3757, 0.5963], ["O", 0.3392, 0.4529, 0.307], ["O", 0.1475, 0.6185, 0.8453], ["Ca", 0.5078, 0.8957, 0.904], ["Ca", 0.5283, 0.285, 0.5344], ["O", 0.4962, 0.2906, 0.7385], ["Ca", 0.4689, 0.0591, 0.1217], ["O", 0.6496, 0.0965, 0.1898], ["Ca", 0.5418, 0.103, 0.7472], ["O", 0.4001, 0.9269, 0.5049], ["O", 0.7224, 0.3379, 0.5503], ["O", 0.6827, 0.5525, 0.6795], ["Ca", 0.8191, 0.3603, 0.3862], ["Ca", 0.5847, 0.9229, 0.5542], ["O", 0.2216, 0.2759, 0.8921], ["Ca", 0.4729, 0.4842, 0.0064], ["O", 0.6549, 0.4427, 0.3201], ["La", 0.3065, 0.2686, 0.7248], ["O", 0.2891, 0.1385, 0.0822], ["O", 0.3698, 0.6993, 0.2547], ["La", 0.2443, 0.0617, 0.9162], ["O", 0.143, 0.3534, 0.6559], ["Ca", 0.7716, 0.1764, 0.618], ["O", 0.997, 0.3959, 0.9548], ["O", 0.5481, 0.6717, 0.4332], ["O", 0.6107, 0.1018, 0.5593], ["Ca", 0.9795, 0.9968, 0.0159], ["Ca", 0.3245, 0.3011, 0.188], ["Ca", 0.0122, 0.4795, 0.1379], ["O", 0.5626, 0.5954, 0.117], ["O", 0.6315, 0.9078, 0.3753], ["O", 0.329, 0.0764, 0.7513], ["Ca", 0.7537, 0.3841, 0.743], ["O", 0.3979, 0.7029, 0.6698], ["O", 0.3458, 0.2493, 0.5361], ["Ca", 0.8424, 0.1479, 0.1758]]}, "run_times": ["r²SCAN and HSE06 on the channel's crystal in our DFT code (8 atoms): 26 s on 16 vCPUs (Intel Xeon).", "melt, quench and vibrations of the glass with PET-MAD, 6 runs (105 atoms): 1,251 to 3,013 s each on 4 vCPUs (AMD EPYC, Intel Xeon).", "r²SCAN relaxation of the glass in our DFT code, 6 runs (105 atoms): 116 to 1,186 s each on 16 vCPUs (AMD EPYC, Intel Xeon).", "levels of the glass in our DFT code, once with HSE06 and twice with dielectric-dependent PBE0, 6 runs (105 atoms): 296 to 961 s each on 16 vCPUs (AMD EPYC, Intel Xeon).", "melt and quench of the insulator on the channel with PET-MAD, 10 runs (230 atoms): 523 to 1,324 s each on 16 vCPUs (AMD EPYC, Intel Xeon).", "r²SCAN relaxation of the stack in our DFT code, 10 runs (230 atoms): 202 to 426 s each on 16 vCPUs (AMD EPYC, Intel Xeon)."]}